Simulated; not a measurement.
{"fragment": "Rh(cyclo[CCHCHCHCH])(CH2CHCHCH2)", "formula": "RhC9H10", "face": "Rh(211)", "about": "Part of a network of reactions for the thermal atomic layer deposition of Rh on itself. The slab was cut from the crystal at rev-vdW-DF2's lattice (a = 3.811 Å), and is 8.4 Å thick, with its lowest 50% of atoms held. It has (111) terraces three atoms wide, between (100) steps. In rev-vdW-DF2's tests of this slab with Cl, CO and an adatom, a finer k-mesh than the energies' moved an energy of adsorption by up to 0.02 eV (1.3%), a wider cell (where the site was the same) by 0.006 eV (0.4%), and more held layers by 0.03 eV (1.7%), where the percentages are of those energies' mean size. The clean slab has no moment in rev-vdW-DF2, but r²SCAN+rVV10 has a magnetic state that is 2 meV an atom lower, which isn't used.", "method": "Plane-wave PAW DFT. rev-vdW-DF2 made the structures and vibrations, from starts that learned potentials proposed, and r²SCAN+rVV10, optB88-vdW and RPBE are single points on those structures. optB88-vdW is close kin to rev-vdW-DF2, so their agreement shows little, and RPBE has no dispersion, so it binds large fragments too weakly. A star marks what is adsorbed. Each fragment is alone in its cell on a clean face, where a film that grows is crowded and rough. Energies are electronic, with no zero-point energy unless they say so. The slab is Rh120, with its lowest 60 atoms held, in a cell of 1.78 nm² by 25 Å, with a dipole correction. Its k-mesh is 2×2 shifted for structures and 2×2 shifted for energies, which are extrapolated from a Gaussian smearing of 0.2 eV. Each energy had a search for lower electronic states. rev-vdW-DF2's also tested for a magnet, and the other methods have spin only where it found one. Free molecules and solids were relaxed in rev-vdW-DF2 too, in cells and meshes of their own, and each method has one cutoff for them and the slab. Atoms count as bonded within 1.22 times the sum of their covalent radii plus 0.1 Å, and hollows of different stacking aren't told apart. Wavenumbers are with the slab held still, so by the reduced mass the stretch of a bond to one of its atoms is too low, by up to about half where that atom is much the lighter.", "search": "The learned potential PET-MAD relaxed 112 starts, which were made by docking it at random sites. It then tried 96 changes to the lowest. Another learned potential relaxed 144 more starts. DFT relaxed 4 of the proposed structures.", "known_errors": ["Against 9 binding energies of H, O and small molecules on Ru, Rh and Ir, derived from measurements, the mean absolute error was 0.33 eV (29% of the mean size) in rev-vdW-DF2, 0.49 (43%) in r²SCAN+rVV10, 0.33 (29%) in optB88-vdW and 0.29 (25%) in RPBE. In rev-vdW-DF2, all of them were too strong. RPBE's error is mostly that of NH₃ and two alkanes, which it binds too weakly or not at all. In rev-vdW-DF2, 7 differences between them of over 0.2 eV (0.61 on average) were 25% off, and 100% had the right sign. So rev-vdW-DF2 missed our pass mark (0.2 eV and 25%, with differences under 50% off and 85% right in sign). Trends between faces are barely tested. No measured case had a halogen, a precursor or a large ligand, or was on Mo or a compound.", "In all 26 whole reactions that were checked against tabulated enthalpies (of metal halides, carbonyls and RuO₄), all four methods put the way from the gaseous precursor to the film too far uphill, by a mean 1.6 to 1.9 eV a molecule (47% to 57% of the mean size). Their spread doesn't show this error, and how it's shared among the steps is unknown.", "A random 75 early fragments were searched again, about three times as hard and from another seed. In rev-vdW-DF2 that found a state over 0.1 eV lower (3% of a mean formation energy) in 6 of them, by at most 0.8 eV. The larger ones among them had had about 50 to 65 starts on PET-MAD, where later ones have 112."], "first_starts_that_became_something_else_on_PET-MAD": {"Rh(cyclo[CCHCHCHCH])* + CH2CHCHCH2*": 5, "Rh(cyclo[C(CH2CHCHCH2)CHCHCHCH])*": 2, "Rh(CH2CHCHCH2)* + cyclo[CCHCHCHCH]*": 2, "RhH(cyclo[CCHCHCHCH])(CH2CHCCH2)*": 1, "others": 3}, "formation_energy_eV": {"reaction": "Rh(solid) + 9 CH4(g) → Rh(cyclo[CCHCHCHCH])(CH2CHCHCH2)* + 13 H2(g)", "rev-vdW-DF2": 6.63, "r²SCAN+rVV10": 7.35, "optB88-vdW": 6.76, "RPBE": 9.93, "range": "3.30 eV, 43% of their mean size (0.72 eV without RPBE)", "signs": "agree"}, "in_rev-vdW-DF2": {"bonded": "Rh to 5 Rh; C to 2 Rh (×2); C to 1 Rh (×5)", "bonds_to_the_slab_Å": {"Rh1–Rh(s)": [2.6, 2.63, 2.73, 2.79, 2.96], "C2–Rh(s)": [2.21, 2.34], "C5–Rh(s)": [2.15], "C12–Rh(s)": [2.41, 2.52], "C13–Rh(s)": [2.16], "C15–Rh(s)": [2.25], "C17–Rh(s)": [2.19], "C19–Rh(s)": [2.12]}, "own_bonds_Å": {"C2–C5": 1.44, "Rh1–C7": 2.2, "C5–C7": 1.45, "Rh1–C9": 2.15, "C7–C9": 1.41, "Rh1–C12": 2.06, "C12–C13": 1.49, "C13–C15": 1.44, "C15–C17": 1.46, "C12–C19": 1.46, "C17–C19": 1.49}, "bader_charge_e": -0.29, "bader_charges_e": {"Rh1": 0.24, "C2": -0.18, "C5": -0.07, "C7": -0.07, "C9": -0.1, "C12": -0.2, "C13": -0.1, "C15": -0.1, "C17": -0.1, "C19": -0.1}, "work_function_eV": {"clean": 5.14, "with_it": 4.46}, "d_band_centre_of_the_bonded_atoms_when_clean_eV": -1.72, "largest_move_of_a_slab_atom_Å": 0.14, "wavenumbers_cm-1": "57 67 100 110 122 151 155 193 253 279 294 330 334 366 369 392 457 509 568 592 710 714 735 758 770 778 820 836 846 866 905 913 926 940 952 986 996 1017 1099 1151 1191 1194 1217 1225 1286 1301 1318 1354 1418 1477 2673 3017 3021 3025 3033 3054 3063 3067 3108 3112", "poses_and_their_eV_above_it_on_the_structures_mesh": [["Rh to 5 Rh; C to 1 Rh (×7)", -0.01], ["Rh to 5 Rh; C to 2 Rh (×2); C to 1 Rh (×5)", 0.0], ["Rh to 5 Rh; C to 2 Rh; C to 1 Rh (×6)", 0.02], ["Rh to 5 Rh; C to 1 Rh (×7)", 0.23]], "structure_Å": "Rh1 0.00 0.00 0.92; C2 -2.00 -3.36 1.88; H3 -1.19 -4.13 2.01; H4 -2.99 -3.70 2.18; C5 -1.64 -2.02 2.25; H6 -2.41 -1.40 2.71; C7 -0.27 -1.57 2.43; H8 0.52 -2.31 2.26; C9 0.04 -0.33 3.04; H10 1.04 -0.18 3.46; H11 -0.75 0.27 3.49; C12 1.39 1.47 1.31; C13 2.79 1.32 1.81; H14 3.15 0.37 2.22; C15 3.34 2.61 2.11; H16 4.23 2.78 2.73; C17 2.33 3.63 1.86; H18 2.25 4.53 2.48; C19 1.11 2.91 1.40; H20 0.11 3.31 1.54; Rh(s) -0.37 1.08 -1.42; Rh(s) 0.19 -1.58 -1.37; Rh(s) 2.06 0.14 -0.72; Rh(s) -2.50 0.65 0.03; Rh(s) -2.02 -2.01 0.13; Rh(s) -1.47 -4.70 0.04; Rh(s) 1.49 2.82 -0.69; Rh(s) 3.93 1.90 0.06; Rh(s) 3.29 4.56 0.11"}, "notes_on_the_results": {"doubts": ["It has a ring that lies on the slab, and holds its Rh by only one carbon, so it's well on the way to splitting."]}, "run_times": ["a search for a fragment's poses with the learned potential PET-MAD (140 atoms): 1,694 s on 16 vCPUs (AMD EPYC).", "relaxations with a learned potential, and not DFT (140 atoms): 44 s on one shared H100.", "rev-vdW-DF2 relaxation of a slab, 5 runs (120 to 140 atoms): 124 to 2,060 s each on 16 vCPUs (AMD EPYC, Intel Xeon).", "rev-vdW-DF2 single point on a slab, with a search for lower electronic states, 4 runs (120 to 140 atoms): 351 to 1,445 s each on 16 vCPUs (AMD EPYC, Intel Xeon).", "r²SCAN+rVV10 single point on a slab, with a search for lower electronic states, 2 runs (120 to 140 atoms): 295 to 332 s each on 16 vCPUs (AMD EPYC).", "optB88-vdW single point on a slab, with a search for lower electronic states, 2 runs (120 to 140 atoms): 85 to 98 s each on 16 vCPUs (AMD EPYC).", "RPBE single point on a slab, with a search for lower electronic states, 2 runs (120 to 140 atoms): 102 to 174 s each on 16 vCPUs (AMD EPYC, Intel Xeon).", "rev-vdW-DF2 force constants of an adsorbate by finite differences in the DFT code, 4 runs (140 atoms): 1,331 to 1,774 s each on 16 vCPUs (AMD EPYC)."]}